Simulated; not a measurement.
{"step": "CH3CH(CH3)OH* → CH3CH(CH3)O* + H*", "covered_by": "(CH3)3CN*, 5 in the cell, or 2.9 a nm²", "face": "Mo(110)", "about": "Part of a network of reactions for the thermal atomic layer deposition of Mo on itself. The slab was cut from the crystal at rev-vdW-DF2's lattice (a = 3.149 Å), and is 6.7 Å thick, with its lowest 50% of atoms held. In rev-vdW-DF2's tests of this slab with Cl, CO and an adatom, a finer k-mesh than the energies' moved an energy of adsorption by up to 0.03 eV (1.5%), a wider cell (where the site was the same) by 0.02 eV (0.8%), and more held layers by 0.02 eV (0.9%), where the percentages are of those energies' mean size. ", "method": "Plane-wave PAW DFT in our DFT code. rev-vdW-DF2 made the structures and vibrations, from starts that learned potentials proposed, and r²SCAN+rVV10, optB88-vdW and RPBE are single points on those structures. optB88-vdW is close kin to rev-vdW-DF2, so their agreement shows little. RPBE has no dispersion, so it binds large fragments too weakly, to the slab and to each other. A star marks what is adsorbed. Energies are electronic, with no zero-point energy unless they say so. PET-MAD ran with D3 dispersion. The slab is Mo100, with its lowest 50 atoms held, in a cell of 1.75 nm² by 25 Å, with a dipole correction. Its k-mesh is 2×2 shifted for structures and 3×3 for energies, which are extrapolated from a Gaussian smearing of 0.2 eV. Each energy had a search for lower electronic states. rev-vdW-DF2's also tested for a magnet, and the other methods have spin only where it found one. In a bond or a structure the slab's atoms are marked (s) and the layer's (l), and z is from the slab's highest atom under the layer alone. Atoms count as bonded within 1.22 times the sum of their covalent radii plus 0.1 Å, and hollows of different stacking aren't told apart. Wavenumbers are with the slab held still, so by the reduced mass the stretch of a bond to one of its atoms is too low, by up to about half where that atom is much the lighter. The layer is held still too, so the stretch of a heavy atom's bond to one of its light atoms can be several times too low. The layer's copies are spectators, and whatever the equation names is added to them. Every structure has that same count, which stay whole on the slab but are arranged anew, and its energy is taken against the layer alone, as its own search arranged it, which needn't be the lowest way. What is added can squeeze the spectators into the rest of a small cell, which can cost more than on a wide face at this coverage. Only a metal atom that is added, bare or in a complex, may bond to spectators, and not if one of its ligands is their like. Any other bond to one counts as another species, and so as another step. Whether such a layer would form, or last at a process's temperature, isn't tested here. Each reactant and product is at its lowest found, in a cell of its own with the whole layer.", "the_layer_alone_in_rev-vdW-DF2": {"copies_by_their_bonds": {"N to 3 Mo": 5}}, "search": "The learned potential PET-MAD began 18 scans and 40 guesses with the bonds half made, tried tops in 80 further arrangements of the spectators, and refined the lowest. DFT tried 3 of its lowest paths, and a lower one may exist. Moves between sites, of the spectators too, are taken to be faster than the step.", "known_errors": ["Against 15 barriers of small molecules on Ru, Rh, Ir and NiAl, derived from measurements (three are those of functionals that match molecular beams, one of them RPBE), the mean absolute error was 0.41 eV (46% of the mean size) in rev-vdW-DF2, 0.50 (55%) in r²SCAN+rVV10, 0.35 (39%) in optB88-vdW and 0.16 (18%) in RPBE. On average rev-vdW-DF2 put the 7 from the gas 0.56 eV (77%) too low, the 5 splittings on the surface 0.29 eV (31%) too low and the 3 recombinations 0.28 eV (22%) too high. In rev-vdW-DF2, 29 differences between them of over 0.2 eV (0.87 on average) were 58% off, and 86% had the right sign. So rev-vdW-DF2 missed our pass mark (0.2 eV and 25%, with differences under 50% off and 85% right in sign). RPBE met it. Trends between faces are barely tested. No measured case had a halogen, a precursor or a large ligand, or was on Mo or a silicide.", "That check is of clean faces. Among spectators only two values were checked, water's binding among O on Ru and CO's barrier to burning among O on Rh (with 0.44 of a layer, against the measured 0.5), and the mean absolute error was 0.18 eV (20% of the mean size) in rev-vdW-DF2, 0.33 (37%) in r²SCAN+rVV10, 0.18 (21%) in optB88-vdW and 0.27 (30%) in RPBE. These are too few for a pass.", "A lower arrangement may exist. A fragment that is no step's reactant has seldom had such a start.", "Of 161 random states and tops on covered faces, a search twice as long from another seed found one lower by over 0.1 eV for 29 (18%), by 1.12 eV at most, and only a higher one for 25. It found one for 1 of the 2 that had none.", "In 14 random cases with no spin in the narrower cells, VASP's r²SCAN+rVV10 gave the saddles' heights over their two ends within 0.008 eV of this program's on average (1.0% of their mean size), and 0.04 eV at worst."], "outcome": "The top is a saddle that was converged on DFT's forces, with a negative curvature along its mode. DFT relaxations from its two sides gave the structures before and after it. Those could stop at 0.05 eV/Å, so either may be a shelf and no true minimum.", "top_above_the_reactants_eV": {"covered": {"rev-vdW-DF2": 0.19, "r²SCAN+rVV10": 0.16, "optB88-vdW": 0.25, "RPBE": 0.52, "range": "0.36 eV, 129% of their mean size (0.09 eV without RPBE)"}, "clean": {"rev-vdW-DF2": 0.28, "r²SCAN+rVV10": 0.29, "optB88-vdW": 0.3, "RPBE": 0.37}}, "top_above_the_free_molecule_eV": {"covered": {"rev-vdW-DF2": -0.26, "r²SCAN+rVV10": -0.43, "optB88-vdW": -0.36, "RPBE": 1.47, "range": "1.90 eV, 302% of their mean size (0.17 eV without RPBE)", "signs": "differ, but only by RPBE's"}, "clean": {"rev-vdW-DF2": -0.75, "r²SCAN+rVV10": -0.9, "optB88-vdW": -0.78, "RPBE": 0.24}}, "rise_of_the_top_from_the_clean_face_eV": {"rev-vdW-DF2": 0.48, "r²SCAN+rVV10": 0.48, "optB88-vdW": 0.42, "RPBE": 1.23, "range": "0.81 eV, 124% of their mean size (0.06 eV without RPBE)", "signs": "agree"}, "rates": {"about": "By transition-state theory, at kT/h over the highest in free energy of the top and the two sides, with no tunnelling, diffusion or count of equivalent paths. Where two fragments meet, a constant is per site, and is to be multiplied by both coverages. The adsorbate's atoms vibrate harmonically on a rigid slab, with imaginary modes and those under 50 cm⁻¹ raised to that, which understates the entropy of what is loosely bound. They leave out the layer's own vibrations and the entropy of its arrangements. The products apart have no energy here, so no rise to them is counted.", "°C": [200, 300, 400], "forward": {"rev-vdW-DF2_zero_point_change_to_the_top_eV": -0.16, "rev-vdW-DF2_prefactor_over_the_top_at_300_°C_per_s": "1.1e+12", "log10_rate_constant_per_s": {"rev-vdW-DF2": [11.7, 11.8, 11.8], "r²SCAN+rVV10": [12.0, 12.1, 12.1], "optB88-vdW": [11.1, 11.3, 11.4], "RPBE": [8.3, 8.9, 9.4], "range": [3.7, 3.2, 2.7], "range_without_RPBE": [0.9, 0.8, 0.7]}}, "from_the_gas": {"about": "Of an ideal gas that is trapped at every collision, and then either leaves or takes this step, on 15 sites a nm². It assumes a free way to where the path begins, which may be a ready hole in the layer, so the real chance may be orders of magnitude lower.", "collisions_per_site_and_s_at_10_Pa": [10000.0, 9500.0, 8700.0], "log10_chance_per_collision_if_the_way_in_is_free": {"rev-vdW-DF2": [-0.9, -1.5, -1.9], "r²SCAN+rVV10": [-0.1, -0.3, -0.7], "optB88-vdW": [-0.2, -0.7, -1.2], "RPBE": [-19.3, -16.7, -14.8], "range": [19.2, 16.4, 14.1], "range_without_RPBE": [0.8, 1.2, 1.2]}}}, "in_rev-vdW-DF2": {"apart": {"CH3CH(CH3)OH*": "O to 1 Mo", "H*": "H to 3 Mo"}, "along_the_path": {"before": {"eV_against_the_top_on_the_structures_mesh": -0.17, "parting_O11–H12_Å": 0.99, "bonded": "O to 2 Mo"}, "top": {"eV_against_the_top_on_the_structures_mesh": 0.0, "parting_O11–H12_Å": 1.19, "bonded": "O to 2 Mo; H to 1 Mo"}, "after": {"eV_against_the_top_on_the_structures_mesh": -1.49, "parting_O11–H12_Å": 2.71, "bonded": "O to 2 Mo; H to 2 Mo"}}, "at_the_top": {"bonds_to_the_slab_Å": {"O11–Mo(s)": [2.3, 2.32], "H12–Mo(s)": [2.13]}, "own_bonds_Å": {"C1–C5": 1.51, "C5–C7": 1.51, "C5–O11": 1.48, "O11–H12": 1.19}, "bader_charge_e": -0.38, "bader_charges_e": {"C1": 0.01, "C5": 0.41, "C7": 0.02, "O11": -1.07}, "work_function_eV": {"the_layer_alone": 3.5, "with_it": 3.28}, "wavenumbers_cm-1": "1184i 83 102 114 155 185 216 262 307 386 437 487 728 775 885 905 918 1080 1121 1151 1242 1311 1325 1345 1360 1420 1424 1434 1448 2852 2932 2944 3003 3011 3013 3035", "to_the_nearest_spectators_Å": ["H6–H(l) 2.09", "H3–H(l) 2.18", "H12–H(l) 2.22"], "structure_Å": "C1 0.00 0.00 3.60; H2 0.95 0.45 3.92; H3 0.22 -0.80 2.88; H4 -0.49 -0.45 4.48; C5 -0.91 1.04 2.98; H6 -1.82 0.57 2.58; C7 -1.30 2.14 3.95; H8 -1.82 2.95 3.43; H9 -1.98 1.72 4.70; H10 -0.42 2.55 4.47; O11 -0.25 1.61 1.78; H12 0.88 1.36 1.50; Mo(s) -0.02 0.25 -0.09; Mo(s) -1.02 2.81 -0.03; H(l) -2.30 -1.44 2.95; H(l) 1.17 -2.75 2.58; H(l) 2.07 2.40 3.05"}}, "notes": ["Some of the clean face's values are from a cell of another width.", "In RPBE the reactant lies above the free molecule at this structure, so barriers and rates from that state mean little there."], "doubts": ["The barrier to getting through the layer from the gas has no estimate here, and may be what limits this step."], "run_times": ["a search for a fragment's layers with the learned potential PET-MAD (226 atoms): 4,236 s on 16 vCPUs (AMD EPYC).", "anneals by molecular dynamics, and relaxations with a learned potential, and not DFT (170 atoms): 142 s on one shared H100.", "relaxations with a learned potential, and not DFT (170 atoms): 2 s on one shared H100.", "rev-vdW-DF2 relaxation of a slab in our DFT code, 4 runs (170 atoms): 277 to 563 s each on 16 vCPUs (AMD EPYC).", "a run of our DFT code that needed more memory, 2 runs (170 to 182 atoms): 297 to 343 s each on 16 vCPUs (AMD EPYC).", "rev-vdW-DF2 single point on a slab in our DFT code, with a search for lower electronic states, 2 runs (170 to 182 atoms): 303 to 314 s each on 32 vCPUs (AMD EPYC).", "a search for a fragment's poses with the learned potential PET-MAD (112 atoms): 596 s on 16 vCPUs (AMD EPYC).", "a search for a step's saddles with the learned potential PET-MAD, 2 runs (112 to 182 atoms): 2,062 to 4,030 s each on 16 vCPUs (Intel Xeon).", "a search for a fragment's poses among spectators with the learned potential PET-MAD (182 atoms): 1,088 s on 16 vCPUs (AMD EPYC).", "rev-vdW-DF2 search for a saddle and its ends in our DFT code, with the learned potential PET-MAD choosing the steps (182 atoms): 2,466 s on 16 vCPUs (AMD EPYC).", "r²SCAN+rVV10 single point on a slab in our DFT code, with a search for lower electronic states, 2 runs (170 to 182 atoms): 345 to 524 s each on 16 vCPUs (AMD EPYC).", "optB88-vdW single point on a slab in our DFT code, with a search for lower electronic states, 2 runs (170 to 182 atoms): 108 to 133 s each on 16 vCPUs (AMD EPYC).", "RPBE single point on a slab in our DFT code, with a search for lower electronic states, 2 runs (170 to 182 atoms): 80 to 95 s each on 16 vCPUs (AMD EPYC).", "rev-vdW-DF2 single point on a slab in our DFT code, with a search for lower electronic states (170 atoms): 82 s on 16 vCPUs (AMD EPYC).", "rev-vdW-DF2 force constants of an adsorbate by finite differences in our DFT code, 2 runs (182 atoms): 1,694 to 3,898 s each on 16 vCPUs (AMD EPYC, Intel Xeon)."]}